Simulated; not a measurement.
{"material": "amorphous Ge₄₄In₁₁Se₂₇Te₁₈", "family": "selector and phase-change alloys", "design": {"base": "Ge", "second": "Se", "second_percent": 27, "third": "In", "third_percent": 11, "fourth": "Te", "fourth_percent": 18}, "nominal_atomic_percent": {"Ge": 44.0, "In": 11.0, "Se": 27.0, "Te": 18.0}, "method": "One cell of this glass, which learned potentials quenched from the melt and DFT then relaxed. One cell's values scatter about the glass's. The melts were cooled under a load, which was chosen to bring six trial glasses near their measured densities. So fast a quench leaves more disorder than a real glass has, and the composition may really crystallise or unmix. VASP then calculated the cells in r²SCAN+rVV10 at one k-point, without spin. A learned potential proposes how the ions follow a strain or a field, and directions in which it slides are pinned. That can leave one cell's modulus a fifth too high. The moduli are Voigt's averages, an upper bound. Neighbours are counted within 0.4 Å of the sum of their covalent radii but not across four-membered rings, and their means are over the atoms. The mean bond length averages each kind of bond's median. The formation energy is from the elements' crystals and molecules, with no correction. The electrons' responses are plain r²SCAN's. The spectrum is of independent electrons on a finer mesh, with the empty bands raised by HSE06's shift. Tauc's line is fitted where α is 100,000 to 400,000 per cm. The index is at 1550 nm, from that spectrum alone. The index leaves out the defects' absorption, below the Tauc gap or under 0.25 eV in r²SCAN. A nearly gapless cell's index can be a fifth from the others'.", "check_against_measurements": {"summary": "Against measurements on chalcogenide films and glasses, this method's mean error, and its root-mean-square error in a change, were: density 3% low and 4% (32 cases, and 1 with no value); Young's modulus 14% low and 20% (32 cases); index 7% high and 11% (18 cases); dielectric constant κ 4% high and 24% (8 cases, and 2 with no value); Tauc gap 22% low and 29% (27 cases). Over amorphous materials of all sorts, they were 1% high and 2% for 50 bond lengths, and 1% high and 13% for 53 coordination numbers. Between like materials the Tauc gap did no better than predicting no change. There were too few cases to judge dielectric constant κ. No formation energy or thermal conductivity was compared.", "properties": {"density": {"bar": "met", "least_change_taken_as_resolved": "10%"}, "Young's modulus": {"bar": "missed, with an error in a change of 20%, against a bar of 13% and 44% for predicting no change", "least_change_taken_as_resolved": "22%"}, "refractive index": {"bar": "missed, with an error in a change of 11%, against a bar of 3.5% and 22% for predicting no change", "least_change_taken_as_resolved": "13%"}, "mean bond length": {"bar": "missed, with an error in a change of 2.7% among films, against a bar of 2% and 22% for predicting no change", "least_change_taken_as_resolved": "4%"}, "mean coordination number": {"bar": "missed, with an error in a change of 13% (15% among films), against a bar of 10% and 69% for predicting no change", "least_change_taken_as_resolved": "17%"}}, "failed": {"Tauc gap, between like materials": "an error in a change of 29%, against a bar of 9% and 24% for predicting no change"}}, "atoms_in_the_cell": {"Ge": 44, "In": 10, "Se": 27, "Te": 18}, "density_g_per_cm3": 5.229, "youngs_modulus_gpa": 31.495, "mean_coordination": 3.111, "mean_bond_length_angstrom": 2.581, "formation_energy_ev_per_atom": -0.114, "bulk_modulus_gpa": 24.811, "shear_modulus_gpa": 12.222, "failures": [], "structure_from_the_learned_potential": {"cubic_cell_side_angstrom": 14.071, "positions_angstrom": {"Ge": [[6.128, 9.866, 8.465], [4.427, 2.107, 2.374], [0.342, 0.461, 9.873], [3.7, 8.528, 13.525], [0.197, 4.327, 12.13], [13.066, 12.237, 0.528], [10.882, 9.357, 10.237], [8.227, 1.743, 10.661], [3.989, 13.516, 5.255], [8.343, 11.662, 11.496], [12.007, 7.065, 12.068], [6.542, 13.556, 5.634], [5.783, 10.214, 4.444], [7.104, 3.499, 12.346], [5.584, 9.205, 2.246], [10.839, 9.985, 2.316], [5.796, 3.189, 4.153], [5.058, 6.517, 0.045], [8.764, 6.056, 4.967], [2.317, 5.699, 11.88], [4.825, 9.711, 11.787], [0.137, 10.723, 3.748], [6.542, 10.913, 13.043], [1.879, 0.167, 6.637], [9.574, 1.944, 5.547], [9.566, 4.216, 6.471], [5.154, 6.805, 2.463], [8.057, 11.364, 8.989], [2.701, 13.322, 13.501], [9.153, 6.131, 0.142], [3.801, 5.708, 9.714], [7.472, 1.419, 4.373], [12.004, 4.48, 6.644], [11.828, 13.344, 3.657], [10.39, 0.182, 7.219], [6.097, 13.419, 13.451], [6.373, 8.71, 6.29], [8.018, 13.5, 7.653], [12.8, 4.658, 4.233], [5.074, 8.107, 9.935], [6.114, 1.704, 0.436], [0.259, 1.855, 11.948], [6.397, 5.601, 4.237], [13.483, 2.785, 7.965]], "In": [[9.491, 2.837, 1.537], [12.06, 12.753, 9.451], [2.473, 10.275, 7.145], [14.036, 1.849, 1.377], [3.51, 11.62, 10.627], [6.137, 3.284, 8.197], [0.296, 7.166, 8.324], [12.39, 8.02, 5.375], [1.941, 5.116, 1.491], [1.879, 5.015, 5.328]], "Se": [[8.313, 4.604, 8.454], [3.62, 10.111, 1.242], [3.723, 4.583, 13.643], [4.913, 3.659, 10.465], [4.076, 13.863, 2.88], [0.927, 8.164, 5.904], [1.539, 7.655, 13.069], [0.287, 1.824, 5.834], [12.512, 5.075, 10.758], [9.871, 7.323, 10.737], [10.743, 12.465, 1.571], [2.2, 2.908, 2.94], [10.139, 10.441, 8.256], [0.065, 13.213, 2.729], [2.035, 1.653, 13.571], [4.469, 13.935, 11.752], [8.693, 8.176, 6.07], [7.824, 4.801, 1.83], [11.801, 6.715, 7.584], [2.84, 6.968, 3.012], [8.358, 13.946, 12.396], [6.626, 0.742, 9.123], [3.522, 11.057, 4.732], [4.588, 11.76, 8.203], [7.893, 0.774, 2.036], [7.45, 11.859, 4.232], [2.704, 8.721, 9.259]], "Te": [[11.458, 2.292, 3.546], [13.381, 9.405, 1.485], [7.767, 9.643, 0.88], [7.047, 6.422, 12.452], [0.98, 12.375, 11.572], [10.923, 6.49, 3.372], [12.308, 0.821, 13.262], [0.391, 12.12, 6.944], [13.418, 4.772, 0.562], [4.979, 6.517, 6.377], [1.417, 4.615, 8.512], [4.272, 2.77, 6.193], [13.447, 9.013, 10.339], [9.919, 3.715, 13.025], [10.591, 1.617, 9.488], [10.759, 11.029, 12.236], [11.622, 10.696, 4.892], [2.756, 0.994, 8.924]]}}, "structure_relaxed_by_dft": {"cubic_cell_side_angstrom": 14.071, "positions_angstrom": {"Ge": [[6.152, 9.845, 8.471], [4.543, 2.152, 2.314], [0.334, 0.454, 9.817], [3.645, 8.522, 13.478], [0.151, 4.267, 12.088], [13.53, 12.289, 0.751], [10.838, 9.249, 10.15], [8.174, 1.754, 10.722], [3.949, 13.603, 5.245], [8.29, 11.564, 11.467], [11.872, 6.901, 11.927], [6.481, 13.594, 5.644], [5.711, 10.24, 4.457], [7.227, 3.568, 12.572], [5.517, 9.258, 2.231], [11.113, 9.922, 2.105], [5.85, 3.218, 4.115], [5.064, 6.547, 14.028], [8.721, 6.078, 4.994], [2.284, 5.635, 11.804], [4.783, 9.714, 11.747], [0.164, 10.837, 4.091], [6.529, 10.86, 13.05], [1.817, 0.164, 6.641], [9.545, 1.972, 5.645], [9.538, 4.252, 6.51], [5.124, 6.84, 2.386], [8.085, 11.364, 8.951], [2.613, 13.257, 13.583], [9.184, 6.142, 0.101], [3.747, 5.683, 9.674], [7.498, 1.456, 4.403], [12.01, 4.486, 6.62], [11.808, 13.305, 3.693], [10.343, 0.132, 7.178], [6.14, 13.375, 13.504], [6.35, 8.718, 6.29], [7.953, 13.526, 7.665], [12.73, 4.689, 4.168], [5.082, 8.078, 9.907], [6.302, 1.659, 0.471], [0.274, 1.786, 11.932], [6.391, 5.642, 4.15], [13.483, 2.785, 8.002]], "In": [[9.54, 2.858, 1.61], [11.925, 12.948, 10.436], [2.423, 10.313, 7.116], [13.917, 1.846, 1.562], [3.596, 11.724, 10.603], [6.107, 3.291, 8.182], [0.356, 7.226, 8.261], [12.404, 8.01, 5.224], [1.925, 5.12, 1.382], [1.629, 5.043, 5.137]], "Se": [[8.282, 4.624, 8.493], [3.526, 10.122, 1.206], [3.725, 4.572, 13.58], [4.953, 3.722, 10.464], [4.114, 13.921, 2.867], [0.969, 8.195, 5.788], [1.505, 7.607, 13.005], [0.257, 1.801, 5.811], [12.487, 4.952, 10.605], [9.814, 7.171, 10.406], [11.058, 12.439, 1.434], [2.345, 2.979, 2.884], [10.274, 10.628, 8.311], [0.148, 13.269, 3.102], [1.927, 1.582, 13.674], [4.466, 13.968, 11.868], [8.674, 8.194, 6.117], [7.72, 4.752, 1.65], [11.854, 6.76, 7.491], [2.806, 6.964, 2.97], [8.39, 13.854, 12.356], [6.563, 0.76, 9.161], [3.464, 11.145, 4.702], [4.619, 11.742, 8.139], [8.038, 0.714, 2.113], [7.414, 11.87, 4.258], [2.68, 8.745, 9.219]], "Te": [[11.42, 2.28, 3.678], [13.761, 9.511, 1.64], [7.774, 9.747, 0.995], [7.102, 6.594, 12.396], [1.018, 12.307, 11.535], [10.778, 6.469, 3.314], [12.315, 0.633, 13.116], [0.29, 12.155, 7.107], [13.37, 4.83, 0.496], [4.992, 6.509, 6.317], [1.452, 4.634, 8.305], [4.277, 2.799, 6.133], [13.401, 8.94, 10.368], [10.028, 3.648, 13.05], [10.526, 1.558, 9.463], [10.549, 10.635, 12.367], [11.471, 10.65, 4.815], [2.753, 1.02, 8.902]]}}, "run_times": ["melt and quench on a learned NEP in LAMMPS, and an anneal on PET-MAD-S 1.6, 6 runs (99 to 101 atoms): 799 to 1,548 s each on 4 vCPUs (AMD EPYC, Intel Xeon).", "r²SCAN+rVV10 relaxation in VASP, 6 runs (99 to 101 atoms): 584 to 2,550 s each on 16 vCPUs (AMD EPYC, Intel Xeon).", "r²SCAN response to a field in VASP, 3 runs (99 to 101 atoms): 1,463 to 3,033 s each on 16 vCPUs (AMD EPYC).", "r²SCAN+rVV10 force constants in VASP, 3 runs (99 to 101 atoms): 410 to 561 s each on 16 vCPUs (AMD EPYC, Intel Xeon).", "r²SCAN+rVV10 elastic constants in VASP, 6 runs (99 to 101 atoms): 850 to 1,170 s each on 16 vCPUs (AMD EPYC).", "HSE06 levels in VASP, 4 runs (99 to 101 atoms): 108 to 178 s each on 16 vCPUs (AMD EPYC, Intel Xeon).", "r²SCAN optical spectrum in VASP, 4 runs (99 to 101 atoms): 343 to 748 s each on 16 vCPUs (AMD EPYC, Intel Xeon).", "r²SCAN response to a field in VASP, with no result: 57 s on 16 vCPUs (Intel Xeon)."]}